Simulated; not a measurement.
{"formula": "K4CoO4", "space_group": "P4_2/nmc", "property": "Bader charges", "method": {"name": "r²SCAN+U (U = 2.3 eV on Co), with Bader's analysis of the density", "program": "our DFT code", "known_error": "In our tests on over 100 crystals, our DFT code's and VASP's mean charges of an element differed by 0.01 e in the median, and by about 0.3 e at most, in perchlorates, where our DFT code's match a calculation with all the electrons."}, "notes": ["A Bader charge is not an oxidation state: in a salt it's usually smaller, and in an alloy it also counts how the atoms share the space.", "Our own script averages the atoms' charges, and gives any maximum of the density on a bond between two like atoms of a non-metal or metalloid to those atoms.", "The remaining notes are on the crystal's structure and ground state.", "In our tests on oxides, the gap in r²SCAN with a U missed measured ones by 0.5 eV on average, and was about as often too wide as too narrow.", "r²SCAN+U can choose the wrong magnetic order, or give one to a crystal that really has none."], "caution": "The crystal's structure or ground state is in some doubt; see the notes after the results.", "structure": {"origin_choice": 2, "cell": {"a": 7.332, "c": 5.906}, "sites": [["K", "8g", 0.25, 0.0316, 0.6211], ["Co", "2a", 0.75, 0.25, 0.75], ["O", "8g", 0.25, 0.5491, 0.0715]], "relaxed_in": "r²SCAN+U (U = 2.3 eV on Co)", "starting_structure": "a calculated one from the Alexandria database"}, "values": {"mean_charges_e": {"K": 0.82, "Co": 1.66, "O": -1.24}, "mean_basin_volumes_Å3": {"K": 19.4, "Co": 8.5, "O": 18.2}}, "ground_state": {"method": "r²SCAN+U", "program": "our DFT code", "energy_above_hull_meV_per_atom": 20, "magnetic_order": "antiferromagnetic"}, "notes_on_the_results": {"notes": ["The remaining notes are on the crystal's structure and ground state.", "The crystal lies 20 meV per atom above another structure of this formula, one built by analogy with a form of K₄CrO₄, in space group P-1."]}, "run_times": {"this_property": ["Our DFT code, r²SCAN+U single point with Bader charges (18 atoms, 175 k-points, spin-polarised): 34 s on 16 vCPUs (Intel Xeon)."]}}